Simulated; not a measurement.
{"formula": "TlYbS2", "space_group": "R-3m", "property": "electric field gradients and quadrupole couplings", "method": {"name": "r²SCAN", "program": "dft", "known_error": "In our tests on 74 crystals, none a known magnet or with a U, 83 quadrupole couplings lay typically 10% from the measured ones, but small ones can be far off, and in four salts with nearly degenerate d orbitals Fe's Mössbauer splittings were mostly 1.6 to 3 times too large."}, "notes": ["The gradients are for atoms at rest. Vzz is the tensor's principal value of largest size. A coupling is the size of eQVzz/h, for the isotope's tabulated quadrupole moment Q (Stone, IAEA, INDC(NDS)-0833, 2021).", "Spin–orbit coupling is left out, which can move the gradients at and beside Tl and Yb. In our tests it moved some heavy elements' by next to nothing, and Bi's in Bi₂Se₃ by over half.", "We haven't compared a gradient at Tl with measurement, so the known error doesn't cover it.", "The gradients are those of the magnetic state, whose order, uneven filling of the orbitals or slight distortion can give a site a gradient or an asymmetry that the structure's symmetry forbids. Where it makes a site's atoms differ, the largest is given. An NQR line leaves out the hyperfine field of that order, which would split it.", "The remaining notes are on the crystal's structure and ground state.", "r²SCAN binds trivalent Yb too weakly, by about 0.6 eV for each Yb atom beyond its usual error, and divalent YbCl₂ by 0.4, in our tests against measurement. It also puts Yb's filled 4f levels too high, which narrows the gap of a compound of divalent Yb or closes it.", "Beside the open 4f shell of trivalent Ce, Eu or Yb, the gap in r²SCAN usually opens at the 4f levels, and was 4 to 8 times too narrow in our tests on five oxides.", "r²SCAN can choose the wrong magnetic order, or give one to a crystal that really has none."], "caution": "Some of these results are doubtful; see the notes after them.", "values": {"sites": {"Tl": {"Vzz_1e21_V_per_m2": -7.36, "asymmetry": 0.08}, "Yb": {"Vzz_1e21_V_per_m2": null}, "S": {"Vzz_1e21_V_per_m2": 4.31, "asymmetry": 0.05, "Vzz_axis": "along c", "isotope": "33S", "quadrupole_coupling_size_MHz": 7.23, "highest_NQR_line_MHz": 3.62}}}, "structure": {"cell": {"a": 4.004, "c": 21.864}, "sites": [["Tl", "3a", 0, 0, 0], ["Yb", "3b", 0, 0, 0.5], ["S", "6c", 0, 0, 0.2325]], "relaxed_in": "r²SCAN", "starting_structure": "a calculated one from the Materials Project"}, "ground_state": {"method": "r²SCAN", "program": "dft", "energy_above_hull_meV_per_atom": 8, "magnetic_order": "antiferromagnetic"}, "notes_on_the_results": {"notes": ["In 10²¹ V/m², Vzz comes out as +2.12 (asymmetry 0.82) at Yb. That isn't given as a value, since the f shell may be partly filled, and this calculation can't be relied on for which of its orbitals are filled.", "By Löwdin's projections, S's p orbital along the axis of Vzz holds 1.48 electrons, and the two across it 1.59 each on average. These counts move charge from anions to cations, so they compare only between sites with like neighbours, and to about 0.03 electron. In our tests an imbalance of under 0.2 electron followed the gradient poorly.", "Where the asymmetry is near 1, Vzz's sign and axis say little."]}, "run_times": {"this_property": ["r²SCAN single point with electric field gradients, 2 runs (8 atoms, spin-polarised): 74 s (972 k-points) and 1.9 min (2,000 k-points) on 16 vCPUs (AMD EPYC).", "r²SCAN single point (8 atoms, 1,568 k-points, spin-polarised): 1.8 min on 16 vCPUs (AMD EPYC).", "Together these used 80 vCPU-minutes."]}}